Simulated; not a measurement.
{"formula": "Pd3PtS4", "space_group": "P4_2/m", "property": "Seebeck coefficient against doping and temperature", "of": {"carriers": "holes"}, "method": {"name": "Boltzmann equation at a constant relaxation time, on r²SCAN's bands with spin–orbit coupling", "program": "The DFT code and BoltzTraP2 26.3.1", "known_error": "In our tests on six undoped semimetals at 300 K, it had the wrong sign in four, and missed the measured coefficients by 9 to 177 μV/K. In later tests with the DFT code on ScAs and WSi₂, whose bands overlap by over 1 eV, it had the right signs, and missed their small coefficients by up to 7 μV/K. In our tests on 18 doped crystals with gaps under 1 eV in r²SCAN, it missed 76 measured coefficients by 24 μV/K in the median, and nine in ten by under 100."}, "notes": ["BoltzTraP2 interpolated the bands from 227 k-points that symmetry leaves distinct, and misses further points near the edges by about 1 meV.", "Each mass is that of one parabolic band with as many holes and the same conductivity or Seebeck coefficient. Those are of the holes alone, and count the undoped crystal's own among them.", "While one sign of carrier conducts, the coefficient depends on how the relaxation time changes with energy, and not on its length. The second set of values has scattering in proportion to the density of states, which in doped crystals missed measurements by more, nearly always falling short, and sometimes had the wrong sign.", "The highest power factor is sought among the dopings of 10¹⁷ to 10²¹ per cm³ that give the coefficient the carriers' own sign, and leave the Fermi level within 0.5 eV of the gap.", "Doping only moves the Fermi level in the static crystal's bands, which is crude at 10²¹ per cm³. Phonon drag and polarons are left out, and whether the crystal can be so doped or so heated isn't calculated.", "The remaining notes are on the crystal's structure and ground state.", "The ground state's two gaps alone don't show whether spin–orbit coupling has inverted the bands.", "With spin–orbit coupling a gap in r²SCAN is usually too narrow, unless the bands are inverted, so it needn't be nearer the real one than the gap without."], "caution": "Some of these results are doubtful; see the notes after them.", "values": {"net_doping_per_cm3": [1e+18, 1e+19, 1e+20, 1e+21], "seebeck_coefficient_microvolt_per_K": {"300 K": [29, 178, 204, 53], "600 K": [-11, 12, 162, 89], "900 K": [-44, -36, 43, 111]}, "seebeck_coefficient_with_scattering_by_density_of_states_microvolt_per_K": {"300 K": [-163, -99, 117, 52], "600 K": [-128, -126, -54, 73], "900 K": [-101, -101, -90, 54]}, "seebeck_coefficient_by_axis_microvolt_per_K": {"a": {"300 K": [-219, -156, 157, 30], "600 K": [-192, -192, -125, 71], "900 K": [-194, -194, -188, 96]}, "c": {"300 K": [240, 305, 209, 55], "600 K": [168, 186, 235, 90], "900 K": [110, 119, 172, 112]}}, "conductivity_over_relaxation_time_1e18_per_ohm_m_s": {"300 K": [0.49, 0.55, 2.9, 23], "600 K": [2.6, 2.6, 3.4, 21], "900 K": [5.8, 5.8, 5.8, 18]}, "conductivity_over_relaxation_time_by_axis_1e18_per_ohm_m_s": {"a": {"300 K": [0.34, 0.23, 0.42, 2.4], "600 K": [1.9, 1.8, 1.0, 2.0], "900 K": [4.4, 4.3, 3.1, 2.3]}, "c": {"300 K": [0.79, 1.2, 7.9, 63], "600 K": [3.9, 4.2, 8.2, 57], "900 K": [8.6, 8.7, 11, 48]}}, "undoped_seebeck_coefficient_microvolt_per_K": {"300 K": 9, "600 K": -14, "900 K": -45}, "undoped_seebeck_coefficient_with_scattering_by_density_of_states_microvolt_per_K": {"300 K": -168, "600 K": -128, "900 K": -101}, "undoped_seebeck_coefficient_by_axis_microvolt_per_K": {"a": {"300 K": -222, "600 K": -192, "900 K": -194}, "c": {"300 K": 225, "600 K": 165, "900 K": 110}}, "undoped_conductivity_over_relaxation_time_1e18_per_ohm_m_s": {"300 K": 0.49, "600 K": 2.6, "900 K": 5.8}, "undoped_conductivity_over_relaxation_time_by_axis_1e18_per_ohm_m_s": {"a": {"300 K": 0.36, "600 K": 2.0, "900 K": 4.4}, "c": {"300 K": 0.76, "600 K": 3.9, "900 K": 8.6}}, "undoped_carriers_of_each_sign_per_cm3": {"300 K": 6.5e+18, "600 K": 3.8e+19, "900 K": 9.4e+19}, "fermi_level_below_the_valence_band_top_eV": {"300 K": [-0.06, -0.04, 0.02, 0.15], "600 K": [-0.09, -0.08, -0.03, 0.14], "900 K": [-0.12, -0.11, -0.07, 0.11]}, "conductivity_mass_in_electron_masses": {"300 K": [0.93, 0.93, 0.98, 1.2], "600 K": [1.1, 1.1, 1.1, 1.4], "900 K": [1.4, 1.4, 1.4, 1.6]}, "seebeck_mass_in_electron_masses": {"300 K": [2.1, 2.1, 2.2, 1.8], "600 K": [2.0, 2.0, 2.0, 1.6], "900 K": [1.8, 1.8, 1.8, 1.5]}, "highest_power_factor_over_relaxation_time_1e10_W_per_m_K2_s": {"300 K": 14, "600 K": 23, "900 K": 23}, "doping_at_that_power_factor_per_cm3": {"300 K": 2e+20, "600 K": 4e+20, "900 K": 8e+20}, "seebeck_coefficient_at_that_power_factor_microvolt_per_K": {"300 K": 146, "600 K": 150, "900 K": 125}, "gap_of_these_bands_eV": 0.07}, "structure": {"cell": {"a": 6.455, "c": 6.647}, "sites": [["Pd", "2c", 0, 0.5, 0], ["Pd", "4j", 0.47, 0.2549, 0], ["Pt", "2e", 0, 0, 0.25], ["S", "8k", 0.1925, 0.3057, 0.2285]], "relaxed_in": "r²SCAN", "starting_structure": "a calculated one, made by putting other elements into a structure from the Materials Project or the Crystallography Open Database and relaxing it with the learned potential PET-OMat"}, "ground_state": {"method": "r²SCAN", "program": "dft", "energy_above_hull_meV_per_atom": 4, "magnetic_order": "none"}, "notes_on_the_results": {"notes": ["The undoped crystal's own electrons and holes change the coefficient by 10 μV/K or more up to 10¹⁹ per cm³ at 300 K, up to 10²⁰ at 600 K and up to 10²⁰ at 900 K, and the second set's often at heavier doping and lower temperature too. Those values, of which some even have their sign reversed, hang on the gap, and on giving electrons and holes the same relaxation time. r²SCAN usually makes a gap too narrow. HSE06 gives these bands a gap of 0.76 eV.", "The bands have a gap of 0.07 eV, against a gap of 0.18 eV without spin–orbit coupling. A narrow gap or an overlap can change much with the method, and these results with it.", "Within 0.3 eV of their top, the valence bands have maxima at Γ (one valley).", "The undoped values hang on the gap, and the coefficient above all on the assumption that electrons and holes have the same relaxation time. At 300 K the two sets disagree even in its sign, so the bands alone don't settle it.", "The values without an axis are for grains of all orientations side by side. It can conduct under 5% as well in the plane of a and b as it does at best, so the coefficient there is of little use, and a few carriers of the other sign can set it.", "The remaining notes are on the crystal's structure and ground state.", "In r²SCAN, a gap as narrow as this crystal's is often half the real one, or less."]}, "run_times": {"this_property": ["r²SCAN+SOC single point with band energies, 3 runs (16 atoms, 96 k-points): from 29 s (bands at 26 k-points) to 59 s (bands at 142 k-points) on 16 vCPUs, summing to 2.0 min.", "BoltzTraP2, band interpolation and Boltzmann transport (16 atoms, 15 bands, 227 irreducible k-points): 4 s on 4 vCPUs (Intel Xeon).", "BoltzTraP2, band interpolation and search for valleys (16 atoms, 15 bands, 227 irreducible k-points): 2 s on 4 vCPUs (Intel Xeon).", "Together these used 33 vCPU-minutes."]}}